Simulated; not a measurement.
{"material": "TiN on AlGaN₂(0001)", "family": "contacts to nitride semiconductors", "design": {"semiconductor": "AlGaN2", "face": "(0001)", "contact": "TiN"}, "name": "TiN on AlGaN₂(0001)", "semiconductor": "AlGaN2", "semiconductor_face": "(0001)", "contact": "TiN", "contact_structure": "rock salt", "contact_space_group": "Fm-3m", "spin": "none, so any magnetic order is left out", "terminating_element": null, "segregated_element": null, "method": "Periodic cells of alternating semiconductor and contact, each with two interfaces and its own orientation of the contact, which takes the strain. The learned potential PET-MAD chose each cell's endings and arrangement. Our DFT code then relaxed all but the semiconductor's middle in r²SCAN (PAW, 480 eV). A barrier joins r²SCAN's Fermi level to the bulk's HSE06 band edges through the electrostatic potential in that middle, with spin–orbit coupling in the valence edge. It is the named face's, and the interface energy is the mean of that face's and the opposite one's. The interface energy is against the bulk semiconductor and the strained contact, whose strain energy is the learned potential's, at the chemical potentials given, which are in the middle of any range that is left free, and against the pure element for any added atoms. That with no reservoir has each cell at the potentials that favour it least, of those that the two crystals allow with the difference between the two mixed elements held as given. A relaxation has settled once its forces are under 0.12 eV/Å and the next step promises under 0.03 eV, or once they are under 0.35 eV/Å and two steps have gained under 0.03 eV.", "check_against_measurements": {"summary": "This method failed its comparison with measurements on such contacts. Against published electron barriers of 13 contacts on GaN and AlN, it was 1.16 eV off (root mean square), though studies of n-type and p-type layers differ by more than that among themselves. Within one study, the difference between two contacts was 1.00 eV off, which is worse than the 0.42 eV of predicting none. AlGaN₂, BN, most compounds and interface energies are unchecked. That comparison came before the search was made to favour stoichiometric faces, and a rerun of most of its cases was still worse than predicting none. The calculated gaps of GaN and AlN are 3.15 and 5.61 eV, against a measured 3.43 (Liu et al., MRS Proceedings) and 6.02 (Physical Review B 82, 075208, 2010). So these values are this method's, and aren't known to be a real contact's.", "properties": {}}, "notes": ["across this face the ordered alloy is a stack of pure planes, and each face is tried with only three of its four endings, so which parent compound's layer the contact meets, and a surplus of up to a plane, needn't be a preference", "on this polar face the barrier is rough, as the potential's slope in the semiconductor's middle is followed in a straight line to the face", "every interface is clean and at 0 K; the search lets the outer 3 to 4 Å of each crystal mix, which for a reactive metal can take up most or all of the contact, as that may be only 11 Å thick", "the search is short and can miss the lowest arrangement, and the barriers have no image lowering or band bending", "the k-mesh is shifted to leave out the zone's centre, so states at a band's very edge aren't sampled; a negative barrier means that the Fermi level lies in the band, and its size is rough", "VASP supplied the band edges' small steps from the k-mesh to the true extrema, and the spin–orbit shift", "the two mixed elements' chemical potentials differ as the energies of formation of AlN and GaN do, or as nearly as the contact allows", "AlGaN₂ is an ordered crystal, which stands for the alloy with equal parts", "the search could add or remove outer atoms, so the element that meets the contact needn't be the one that usually ends this face"], "electron_barrier_eV": 2.07, "hole_barrier_eV": 2.12, "hse06_band_gap_eV": 4.18, "interface_energy_J_per_m2": 1.03, "interface_energy_with_no_reservoir_J_per_m2": 1.23, "values_are": "means over the cells", "cells_without_a_result": 0, "barrier_standard_error_eV": 0.19, "barrier_standard_error_is": "from the 0.27 eV by which such a contact's cells usually scatter", "chemical_potentials_against_the_elements_eV": {"Al": -2.6, "Ga": -0.65, "N": -0.65, "Ti": -3.26}, "cells": [{"contact_face": "(111)", "contact_strains_percent": [5.1, 5.1], "area_angstrom2": 25.7, "formula": "Al12Ga15N42Ti14", "electron_barrier_eV": 2.12, "hole_barrier_eV": 2.06, "interface_energy_J_per_m2": 1.0, "rough_electron_barrier_at_the_opposite_face_eV": 0.68, "k_mesh": [6, 6, 1], "largest_force_eV_per_angstrom": 0.042, "relaxation_settled": true, "thickest_mixed_layer_angstrom": 0.0, "contact_atoms": 32, "contact_atoms_over_3.6_angstrom_from_the_semiconductors": 18, "structure_from_the_learned_potential": {"lattice_angstrom": [[0.0, 5.448, 0.0], [-4.718, -2.724, 0.0], [-0.001, 1.814, 34.916]], "species": ["N", "N", "N", "Ti", "Ti", "N", "N", "N", "Ga", "Ga", "Ga", "N", "N", "N", "Al", "Al", "Al", "N", "N", "N", "Ga", "Ga", "Ga", "N", "N", "N", "Al", "Al", "Al", "N", "N", "N", "Ga", "Ga", "Ga", "N", "N", "N", "Al", "Al", "Al", "N", "N", "N", "Ga", "Ga", "Ga", "N", "N", "N", "Al", "Al", "Al", "N", "N", "N", "Ga", "Ga", "Ga", "N", "N", "N", "Ti", "Ti", "Ti", "N", "N", "N", "Ti", "Ti", "Ti", "N", "N", "N", "Ti", "Ti", "Ti", "N", "N", "N", "Ti", "Ti", "Ti"], "cartesian_positions_angstrom": [[-3.227, 1.762, -13.15], [-4.637, -0.96, -13.149], [-1.572, -0.819, -13.15], [-0.001, 5.441, -12.108], [-3.145, -0.006, -12.107], [-3.228, -1.768, -10.602], [-1.574, 0.811, -10.603], [-4.637, 0.955, -10.604], [-0.069, 1.853, -9.845], [-3.079, 1.854, -9.844], [-1.573, 4.462, -9.842], [-0.015, 1.824, -7.914], [-3.13, 1.825, -7.914], [-1.573, 4.521, -7.913], [-3.146, -0.0, -7.317], [-0.0, 5.447, -7.317], [-1.572, 2.723, -7.28], [-3.146, 0.001, -5.444], [-0.001, 0.001, -5.445], [-1.574, 2.725, -5.42], [-4.716, -0.909, -4.746], [-1.573, 4.544, -4.746], [-3.149, 1.815, -4.746], [-4.718, -0.908, -2.798], [-1.573, 4.54, -2.798], [-3.145, 1.816, -2.798], [-3.145, 0.0, -2.226], [0.0, 0.0, -2.226], [-1.573, 2.724, -2.226], [-3.145, 0.0, -0.334], [0.0, 0.0, -0.334], [-1.573, 2.724, -0.334], [-4.718, -0.908, 0.334], [-1.573, 4.54, 0.334], [-3.145, 1.816, 0.334], [-4.718, -0.908, 2.3], [-1.573, 4.54, 2.3], [-3.145, 1.816, 2.3], [-3.145, 0.0, 2.872], [0.0, 0.0, 2.872], [-1.573, 2.724, 2.872], [-3.146, 0.001, 4.769], [-0.001, 0.001, 4.769], [-1.574, 2.724, 4.769], [-4.719, -0.907, 5.426], [-1.573, 4.541, 5.426], [-3.146, 1.817, 5.426], [-3.145, 1.816, 7.396], [-1.573, -0.907, 7.396], [0.0, 1.816, 7.396], [-1.572, 2.725, 7.957], [0.0, 0.001, 7.957], [-3.146, 0.001, 7.957], [-1.574, 2.725, 9.861], [-0.001, 0.001, 9.861], [-3.146, 0.001, 9.861], [-3.146, 1.818, 10.502], [-1.573, -0.906, 10.501], [-0.0, 1.818, 10.502], [-1.571, 4.539, 12.465], [-3.144, 1.815, 12.465], [0.001, 1.815, 12.465], [-1.571, 2.731, 13.396], [0.001, 0.007, 13.396], [-3.144, 0.007, 13.397], [-1.573, 0.904, 14.692], [-4.718, 0.904, 14.693], [-3.145, 3.628, 14.693], [-1.574, 4.536, 15.888], [-0.002, 1.812, 15.886], [-3.147, 1.812, 15.886], [0.004, 5.445, 17.042], [-3.149, -0.003, 17.042], [-1.572, 2.714, 17.042], [-3.143, 3.63, 18.243], [-1.576, 0.898, 18.243], [-0.006, 3.63, 18.244], [-1.573, 4.534, 19.392], [0.0, 1.81, 19.405], [-3.145, 1.81, 19.405], [-0.062, 5.409, 20.594], [-3.088, -0.041, 20.592], [-1.576, 2.787, 20.592]]}, "structure_relaxed_in_r2scan": {"lattice_angstrom": [[0.0, 5.448, 0.0], [-4.718, -2.724, 0.0], [0.0, 1.812, 34.927]], "species": ["N", "N", "N", "Ti", "Ti", "N", "N", "N", "Ga", "Ga", "Ga", "N", "N", "N", "Al", "Al", "Al", "N", "N", "N", "Ga", "Ga", "Ga", "N", "N", "N", "Al", "Al", "Al", "N", "N", "N", "Ga", "Ga", "Ga", "N", "N", "N", "Al", "Al", "Al", "N", "N", "N", "Ga", "Ga", "Ga", "N", "N", "N", "Al", "Al", "Al", "N", "N", "N", "Ga", "Ga", "Ga", "N", "N", "N", "Ti", "Ti", "Ti", "N", "N", "N", "Ti", "Ti", "Ti", "N", "N", "N", "Ti", "Ti", "Ti", "N", "N", "N", "Ti", "Ti", "Ti"], "cartesian_positions_angstrom": [[-3.214, 1.779, -13.166], [-4.656, -0.944, -13.163], [-1.576, -0.831, -13.166], [-0.002, 5.45, -12.148], [-3.149, 0.0, -12.148], [-3.221, -1.772, -10.586], [-1.572, 0.821, -10.586], [-4.643, 0.951, -10.586], [-0.063, 1.852, -9.868], [-3.083, 1.852, -9.869], [-1.573, 4.468, -9.868], [-0.014, 1.824, -7.901], [-3.132, 1.824, -7.901], [-1.572, 4.524, -7.901], [-3.145, 0.0, -7.325], [-0.0, 5.448, -7.325], [-1.573, 2.724, -7.288], [-3.145, -0.0, -5.433], [0.0, -0.0, -5.433], [-1.573, 2.724, -5.41], [-4.715, -0.91, -4.754], [-1.573, 4.544, -4.754], [-3.148, 1.814, -4.754], [-4.718, -0.908, -2.798], [-1.573, 4.54, -2.798], [-3.145, 1.816, -2.798], [-3.145, 0.0, -2.226], [0.0, 0.0, -2.226], [-1.573, 2.724, -2.226], [-3.145, 0.0, -0.334], [0.0, 0.0, -0.334], [-1.573, 2.724, -0.334], [-4.718, -0.908, 0.334], [-1.573, 4.54, 0.334], [-3.145, 1.816, 0.334], [-4.718, -0.908, 2.3], [-1.573, 4.54, 2.3], [-3.145, 1.816, 2.3], [-3.145, 0.0, 2.872], [0.0, 0.0, 2.872], [-1.573, 2.724, 2.872], [-3.145, -0.0, 4.76], [-0.0, -0.0, 4.76], [-1.573, 2.724, 4.76], [-4.718, -0.908, 5.431], [-1.573, 4.54, 5.431], [-3.146, 1.816, 5.431], [-3.145, 1.816, 7.386], [-1.573, -0.908, 7.386], [-0.0, 1.815, 7.386], [-1.573, 2.724, 7.969], [-0.0, -0.001, 7.969], [-3.146, -0.0, 7.97], [-1.573, 2.724, 9.857], [-0.0, -0.0, 9.857], [-3.146, -0.0, 9.858], [-3.146, 1.816, 10.527], [-1.573, -0.908, 10.526], [-0.0, 1.816, 10.527], [-1.57, 4.539, 12.463], [-3.145, 1.819, 12.464], [-0.002, 1.814, 12.464], [-1.562, 2.731, 13.402], [0.009, 0.001, 13.401], [-3.137, 0.004, 13.423], [-1.576, 0.91, 14.677], [-4.719, 0.906, 14.674], [-3.151, 3.63, 14.677], [-1.572, 4.534, 15.869], [-0.013, 1.81, 15.867], [-3.153, 1.822, 15.866], [0.008, 5.452, 17.055], [-3.16, 0.005, 17.058], [-1.575, 2.71, 17.055], [-3.155, 3.631, 18.236], [-1.579, 0.912, 18.234], [0.005, 3.626, 18.235], [-1.576, 4.538, 19.375], [-0.001, 1.817, 19.403], [-3.149, 1.81, 19.403], [-0.09, 5.382, 20.648], [-3.052, -0.058, 20.651], [-1.563, 2.829, 20.648]]}}, {"contact_face": "(111)", "contact_strains_percent": [5.1, 5.1], "area_angstrom2": 25.7, "formula": "Al13Ga14N45Ti17", "electron_barrier_eV": 2.01, "hole_barrier_eV": 2.17, "interface_energy_J_per_m2": 1.06, "rough_electron_barrier_at_the_opposite_face_eV": 0.9, "k_mesh": [6, 6, 1], "largest_force_eV_per_angstrom": 0.068, "relaxation_settled": true, "thickest_mixed_layer_angstrom": 0.0, "contact_atoms": 35, "contact_atoms_over_3.6_angstrom_from_the_semiconductors": 24, "structure_from_the_learned_potential": {"lattice_angstrom": [[0.0, 5.448, 0.0], [-4.718, -2.724, 0.0], [-0.001, 1.806, 37.227]], "species": ["Ti", "Ti", "Ti", "N", "N", "N", "Ti", "Ti", "N", "N", "N", "Ga", "Ga", "Al", "N", "N", "N", "Al", "Al", "Al", "N", "N", "N", "Ga", "Ga", "Ga", "N", "N", "N", "Al", "Al", "Al", "N", "N", "N", "Ga", "Ga", "Ga", "N", "N", "N", "Al", "Al", "Al", "N", "N", "N", "Ga", "Ga", "Ga", "N", "N", "N", "Al", "Al", "Al", "N", "N", "N", "Ga", "Ga", "Ga", "N", "N", "N", "Ti", "Ti", "Ti", "N", "N", "N", "Ti", "Ti", "Ti", "N", "N", "N", "Ti", "Ti", "Ti", "N", "N", "N", "Ti", "Ti", "Ti", "N", "N", "N"], "cartesian_positions_angstrom": [[-0.006, 5.375, -14.264], [-3.209, 0.031, -14.265], [-1.508, 2.761, -14.264], [-3.068, 1.857, -13.102], [-1.649, -0.868, -13.098], [-0.001, 1.725, -13.095], [-3.147, 3.621, -12.062], [-1.58, 0.905, -12.06], [-4.669, -2.656, -10.541], [-3.059, 0.007, -10.542], [-1.689, 2.655, -10.53], [-1.506, 4.502, -9.815], [-4.715, -0.834, -9.818], [-3.204, 1.78, -9.815], [-3.16, 1.807, -7.939], [-1.559, 4.531, -7.893], [0.0, 1.831, -7.895], [-1.584, 2.716, -7.308], [-3.141, 0.003, -7.308], [-4.712, -2.722, -7.308], [-3.144, 0.001, -5.434], [0.001, 0.003, -5.435], [-1.578, 2.722, -5.435], [-4.719, -0.906, -4.75], [-1.572, 4.54, -4.75], [-3.147, 1.816, -4.747], [-4.718, -0.908, -2.798], [-1.573, 4.54, -2.798], [-3.145, 1.816, -2.798], [-3.145, 0.0, -2.226], [0.0, 0.0, -2.226], [-1.573, 2.724, -2.226], [-3.145, 0.0, -0.334], [0.0, 0.0, -0.334], [-1.573, 2.724, -0.334], [-4.718, -0.908, 0.334], [-1.573, 4.54, 0.334], [-3.145, 1.816, 0.334], [-4.718, -0.908, 2.3], [-1.573, 4.54, 2.3], [-3.145, 1.816, 2.3], [-3.145, 0.0, 2.872], [0.0, 0.0, 2.872], [-1.573, 2.724, 2.872], [-3.146, 0.001, 4.768], [-0.001, 0.001, 4.768], [-1.574, 2.725, 4.768], [-4.719, -0.907, 5.427], [-1.574, 4.541, 5.427], [-3.146, 1.817, 5.427], [-3.145, 1.817, 7.396], [-0.0, 1.817, 7.396], [-1.573, -0.907, 7.396], [0.0, 0.001, 7.96], [-3.146, 0.001, 7.96], [-1.573, 2.725, 7.96], [-0.001, 0.002, 9.862], [-3.146, 0.002, 9.862], [-1.573, 2.726, 9.862], [-3.146, 1.818, 10.503], [-1.573, -0.906, 10.503], [-0.0, 1.818, 10.503], [-3.146, 1.814, 12.468], [-1.573, 4.539, 12.468], [-4.718, -0.91, 12.468], [-1.572, 0.909, 13.399], [-3.145, -1.815, 13.4], [-4.718, 0.909, 13.4], [-0.002, 5.445, 14.695], [-3.147, -0.003, 14.695], [-1.574, 2.721, 14.695], [-0.003, 1.811, 15.89], [-1.575, 4.536, 15.89], [-3.149, 1.812, 15.89], [-3.147, 3.626, 17.049], [-0.001, 3.627, 17.049], [-1.574, 0.902, 17.049], [-1.576, 2.717, 18.218], [-3.148, -0.007, 18.218], [-0.003, 5.441, 18.22], [-0.0, 1.813, 19.411], [-1.577, 4.53, 19.411], [-3.141, 1.806, 19.411], [-3.15, 3.623, 20.614], [-0.003, 3.627, 20.615], [-1.572, 0.898, 20.613], [-1.573, 2.715, 21.761], [-3.146, -0.009, 21.762], [-0.0, 5.438, 21.748]]}, "structure_relaxed_in_r2scan": {"lattice_angstrom": [[0.0, 5.448, 0.0], [-4.718, -2.724, 0.0], [-0.001, 1.814, 37.217]], "species": ["Ti", "Ti", "Ti", "N", "N", "N", "Ti", "Ti", "N", "N", "N", "Ga", "Ga", "Al", "N", "N", "N", "Al", "Al", "Al", "N", "N", "N", "Ga", "Ga", "Ga", "N", "N", "N", "Al", "Al", "Al", "N", "N", "N", "Ga", "Ga", "Ga", "N", "N", "N", "Al", "Al", "Al", "N", "N", "N", "Ga", "Ga", "Ga", "N", "N", "N", "Al", "Al", "Al", "N", "N", "N", "Ga", "Ga", "Ga", "N", "N", "N", "Ti", "Ti", "Ti", "N", "N", "N", "Ti", "Ti", "Ti", "N", "N", "N", "Ti", "Ti", "Ti", "N", "N", "N", "Ti", "Ti", "Ti", "N", "N", "N"], "cartesian_positions_angstrom": [[-0.004, 5.34, -14.219], [-3.245, 0.052, -14.213], [-1.48, 2.776, -14.219], [-3.082, 1.856, -13.101], [-1.643, -0.871, -13.091], [-0.006, 1.737, -13.09], [-3.153, 3.621, -12.085], [-1.586, 0.912, -12.085], [-4.667, -2.661, -10.512], [-3.066, 0.012, -10.512], [-1.683, 2.66, -10.506], [-1.509, 4.507, -9.833], [-4.715, -0.836, -9.832], [-3.198, 1.786, -9.821], [-3.158, 1.809, -7.925], [-1.561, 4.533, -7.88], [-0.0, 1.83, -7.879], [-1.583, 2.718, -7.313], [-3.141, 0.004, -7.314], [-4.713, -2.723, -7.314], [-3.142, 0.001, -5.425], [0.002, 0.002, -5.425], [-1.577, 2.721, -5.425], [-4.718, -0.907, -4.757], [-1.571, 4.539, -4.757], [-3.146, 1.815, -4.752], [-4.718, -0.908, -2.798], [-1.573, 4.54, -2.798], [-3.145, 1.816, -2.798], [-3.145, 0.0, -2.226], [0.0, 0.0, -2.226], [-1.573, 2.724, -2.226], [-3.145, 0.0, -0.334], [0.0, 0.0, -0.334], [-1.573, 2.724, -0.334], [-4.718, -0.908, 0.334], [-1.573, 4.54, 0.334], [-3.145, 1.816, 0.334], [-4.718, -0.908, 2.3], [-1.573, 4.54, 2.3], [-3.145, 1.816, 2.3], [-3.145, 0.0, 2.872], [0.0, 0.0, 2.872], [-1.573, 2.724, 2.872], [-3.146, -0.0, 4.761], [-0.0, -0.0, 4.761], [-1.573, 2.724, 4.761], [-4.718, -0.908, 5.43], [-1.573, 4.54, 5.43], [-3.146, 1.816, 5.43], [-3.147, 1.816, 7.386], [0.0, 1.816, 7.386], [-1.573, -0.91, 7.386], [-0.001, -0.0, 7.967], [-3.145, -0.001, 7.967], [-1.573, 2.722, 7.967], [-0.001, -0.001, 9.856], [-3.146, -0.001, 9.856], [-1.573, 2.723, 9.856], [-3.147, 1.815, 10.52], [-1.573, -0.909, 10.521], [-0.001, 1.815, 10.521], [-3.148, 1.815, 12.46], [-1.573, 4.54, 12.462], [-4.719, -0.911, 12.462], [-1.575, 0.909, 13.401], [-3.138, -1.816, 13.41], [-4.714, 0.902, 13.41], [-0.003, 5.446, 14.679], [-3.147, 0.0, 14.67], [-1.577, 2.72, 14.67], [-0.003, 1.812, 15.882], [-1.574, 4.539, 15.882], [-3.143, 1.81, 15.882], [-3.149, 3.63, 17.045], [-0.004, 3.63, 17.045], [-1.575, 0.905, 17.047], [-1.579, 2.721, 18.201], [-3.149, 0.0, 18.2], [-0.008, 5.448, 18.193], [-0.002, 1.822, 19.421], [-1.583, 4.532, 19.421], [-3.143, 1.81, 19.42], [-3.153, 3.624, 20.613], [-0.001, 3.635, 20.612], [-1.574, 0.904, 20.615], [-1.577, 2.721, 21.759], [-3.15, -0.001, 21.759], [-0.003, 5.445, 21.733]]}}], "notes_on_the_results": {"notes": ["the search could add or remove atoms at the chemical potentials given, as if from a reservoir, and the interface energy includes what that gained; had the two crystals been their only source, with pure elements left over or the alloy's proportions shifted, the same cells would give 1.23 J/m², or less if those elements reacted in turn"]}, "run_times": ["structure search with the learned potential PET-MAD, 3 runs (83 to 207 atoms): 616 to 1,091 s each on 16 vCPUs (AMD EPYC).", "r²SCAN relaxation in our DFT code, 2 runs (83 to 89 atoms): 143 to 163 s each on 16 vCPUs (AMD EPYC).", "r²SCAN single point in our DFT code (83 atoms): 102 s on 16 vCPUs (AMD EPYC).", "r²SCAN single point in our DFT code (89 atoms): 68 s on 16 vCPUs (AMD EPYC)."]}